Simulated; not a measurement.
{"formula": "La2O2(O2)", "space_group": "C2/m", "property": "large polarons", "method": {"name": "r²SCAN, by Fröhlich's model and Feynman's solution of it, from the band masses, the Born charges and the vibrations at Γ", "program": "dft", "known_error": "In our tests on six simple semiconductors and halides, the electrons' coupling lay within 20% of the value that follows from measurements in five (listed by Devreese, arXiv:cond-mat/0004497) and was half of it in CuCl (whose measured phonon we took from memory), and holes, edges of d or f bands and compounds of Pb, Bi or Po weren't tested."}, "notes": ["Masses are in electron masses, at the polar phonons' energy from each band edge, and α is the Fröhlich coupling. The model leaves out short-range forces, which can trap a carrier whatever its α.", "Here k is in the reciprocal vectors of the cell that is given.", "The remaining notes are on the crystal's structure and ground state.", "The gap in r²SCAN is typically 20 to 30% too narrow, by our tests."], "structure": {"cell": {"a": 6.811, "b": 4.126, "c": 6.683, "beta": 97.82}, "sites": [["La", "4i", 0.2008, 0, 0.2312], ["O", "4i", 0.1532, 0, 0.8614], ["O", "4i", 0.4271, 0, 0.5729]], "relaxed_in": "r²SCAN", "starting_structure": "a calculated one from the Open Quantum Materials Database"}, "values": {"electron_frohlich_coupling": 3.55, "electron_polaron_binding_meV": 224, "electron_polaron_mass_m_e": null, "hole_frohlich_coupling": null, "hole_polaron_binding_meV": null, "hole_polaron_mass_m_e": null, "mean_longitudinal_polar_phonon_meV": 60}, "ground_state": {"method": "r²SCAN", "program": "dft", "energy_above_hull_meV_per_atom": 0, "magnetic_order": "none"}, "notes_on_the_results": {"notes": ["ε∞ is 4.09 and ε₀ is 15.5, and 1/ε∞ − 1/ε₀, as a mean over directions, is 0.180. The longitudinal polar modes that screen most lie between 49 and 65 meV.", "Electrons, at a point near k = (0.15, 0, −0.35): the conductivity mass is 1.5, and α uses ⟨√m⟩² = 1.7. Summed over the polar modes, α is 3.55, and with a mean phonon of 60 meV the length √(ħ/2mω) is 6.1 Å. The polaron is bound by 224 meV, and its mass is 4.1. With the band's anisotropy, the coupling adds to the polaron's mass, to first order, as α = 4.45 would in a round band. By direction and band, the masses run from about 0.90 to 13 or more, so one mass stands for them only roughly. The band is no ellipsoid, and by a rough estimate its warping could change the polaron's mass by over a fifth. So the polaron's mass counts as no value. Another valley at a point near k = (1, 0.33, −0.5), 0.06 eV further from the gap, is left out.", "Holes, at a point near k = (0.67, 0, 0.33): the conductivity mass is 3.2, and α uses ⟨√m⟩² = 2.6. Summed over the polar modes, α is 4.43, and with a mean phonon of 60 meV the length √(ħ/2mω) is 4.9 Å. The polaron is bound by 283 meV, and its mass is 11. With the band's anisotropy, the coupling adds to the polaron's mass, to first order, as α = 4.90 would in a round band. By direction and band, the masses run from about 1.6 to 6.2 or more, so one mass stands for them only roughly. So heavy a carrier, with so short a length, may really be a small polaron, which this model doesn't describe. The band is no ellipsoid, and by a rough estimate its warping could change the polaron's mass by a tenth to a fifth. None of these numbers for the holes counts as a value, since in r²SCAN another valley at a point near k = (0, 0.59, 0), or a flat stretch of the band, lies within 0.05 eV of their edge, and the model leaves that out.", "Each band within 0.12 eV of an edge is calculated out to 0.4 Å⁻¹ from it, and interpolated smoothly between the calculated directions. The conductivity mass is from the carriers' mean squared speed in those bands, by Boltzmann's weights. Their kT is set to two fifths of the phonons' energy, so that a parabolic band's current would be carried at that energy.", "For the coupling and the range of masses, a band is taken as a parabola in each direction, which understates α and the polaron's mass where it flattens further out. Where it doesn't reach the phonons' energy, the parabola is fitted where it comes nearest to that, and is rough. In the coupling, a split-off band counts by its Boltzmann factor at 300 K, or is left out if it's over 0.04 eV away and flat in some direction. A polaron's mass is the conductivity mass times the factor that Feynman's whole solution gives for the ellipsoid that best fits its band."]}, "run_times": {"this_property": ["r²SCAN DFPT Γ-point phonons, permittivity and Born charges with their ground state (6 atoms, 108 k-points): 36 s on 16 vCPUs (AMD EPYC).", "r²SCAN single point with band energies, 11 runs (6 atoms, 108 k-points): from 3 s (bands at 15 k-points) to 19 s (bands at 197 k-points) on 4 vCPUs, summing to 83 s.", "Together these used 15 vCPU-minutes."]}}